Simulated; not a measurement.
{"material": "amorphous SiO₂/largely crystalline HfO₂ with an oxide layer of 50% W and 50% Yb, at 10.9×10¹⁴ cations/cm²", "family": "thinner and thicker dipole layers between amorphous silica and largely crystalline hafnia", "design": {"dopant": "Yb", "codopant": "W", "share": 50, "cations": 12}, "added_cations_1e14_per_cm2": {"W": 5.44, "Yb": 5.44}, "method": "Learned potentials made this structure. NEP89 quenched the two films, and PET-MAD relaxed them, and then, with every mass set to 25 u, melted the middle of the stack at 5000 K, held it at 3200 K for 4.5 ps, cooled it to 1400 K in 9 ps and then to 100 K, and relaxed it. r²SCAN in VASP at 420 eV (PAW, Γ point, dipole correction) then relaxed it for up to 12 steps, towards 0.12 eV/Å. Atoms tagged 0 stayed where the potentials put them, and those tagged 2 moved as one body. A threshold shift is the vacuum step of a blank, which is the same stack with a layer of HfO₂, less this stack's. The learned potential is poor for open 4f shells, so it melted Lu in place of Yb, and only the DFT relaxation tells the two apart. There Yb is trivalent, with its 4f electrons held in the core, so their levels are left out of the gap. Our DFT code has no PAW file of Eu, Gd or Yb with 4f in the core, so VASP calculated these cells. The undoped ones are our DFT code's. The blank's layer has as many cations as this one. What HSE06 adds to the blank is taken from a blank with eight. No cell was tested for whether bonds still join the silica to the hafnia.", "check_against_measurements": "At this dose the method failed its check. With La, Al and Y, mean shifts from the blank were 0.37 V off, where predicting no shift gives 0.29, though the three came out in the measured order. From the stack with no layer, which wasn't the check's zero, they were 0.20 V off. The measured values were interpolated or scaled from other doses, and the other elements and quantities are unchecked at this one. No measured shift was compared for W. No measured shift was compared for Yb.", "limits": "There is no silicon channel, gate metal or fixed charge, and the layer was put at the interface by hand. The potentials have no explicit long-range electrostatics. PET-MAD's energies favour large dipoles more than r²SCAN's do, so it probably exaggerates differences between layers. The slab's free faces can set its gap. The melt's height is fixed by an assumed volume for each oxide, which the added thickness mostly repeats.", "note": "This is one small glass. Its step scatters from glass to glass by 0.6 to 1.2 V, depending on the layer, so only the mean of many is a prediction. A state's shares are of its weight inside VASP's PAW spheres, and another division would give other shares.", "zero_of_the_shifts": "The blank only adds HfO₂ to HfO₂, which should shift nothing, yet its vacuum step lies 0.41 ± 0.05 V from that of the stack with no layer, for an unknown cause. So the zero of these shifts is unsure by about that much, and those from the blank were mostly more negative than the measured ones. This layer's mean shift is negative from the blank and positive from the stack with no layer, so the calculation doesn't show which way it moves a threshold.", "threshold_shift_of_all_cells_V": {"mean": -0.281, "standard_error": 0.092, "cells": 128, "mean_from_the_stack_with_no_layer": 0.129}, "r2SCAN": {"vacuum_step_hafnia_less_silica_eV": -2.613, "slab_gap_eV": 1.962, "highest_filled_state_shares": {"O": 0.88, "Si": 0.0, "Hf": 0.0, "W": 0.01, "Yb": 0.11}, "lowest_empty_state_shares": {"O": 0.2, "Si": 0.0, "Hf": 0.1, "W": 0.7, "Yb": 0.0}, "threshold_shift_V": 0.69, "largest_force_left_eV_per_angstrom": 0.137, "dopants": {"W": {"effective_coordination_number": 4.4, "oxygen_bond_angstrom": 1.843, "share_of_its_oxygens_on_Si": 0.15, "share_of_its_oxygens_on_Hf": 0.33}, "Yb": {"effective_coordination_number": 5.12, "oxygen_bond_angstrom": 2.193, "share_of_its_oxygens_on_Si": 0.5, "share_of_its_oxygens_on_Hf": 0.13}}, "Si_O_Si_bridges": 39, "oxygens_on_one_Si": 18, "O_O_bonds": 0}, "structure_from_the_learned_potentials": {"cell_angstrom": [10.5, 10.5, 32.0], "elements": "O O O O O O Si O Si Si Si O O O O O Si Si Si O O O O O O Si Si Si O O O Si O O O O Si O O O O Si O O O O Si Si O O Si Si O O Si O O O O O Si Si Si Si O O O Si O O O Si O O Hf O O Hf Hf Hf O O O Hf O O O O Hf O O O Hf O O Hf O O O O Hf O Hf O O Hf O O O O O O Hf Hf Hf O Hf Hf O O O Hf Hf O Hf O O O Hf O Hf O O O O O O O O Hf Hf O O Hf O W O O O W O W O O O O O O W O O O O W Yb O O Yb O W O Yb O Yb Yb O O Yb O O O O O", "tags": "010001100100101110101101100111011110100001101111011100001100000110101010222211121121122122122121222111221222211122111111122211121211212121222211111111111111111111111111111111111111111", "positions_angstrom": [[2.609, 7.785, 8.447], [5.665, 2.337, 12.363], [5.663, 5.964, 8.664], [4.306, 8.141, 6.499], [8.296, 1.01, 6.336], [6.227, 7.461, 11.939], [8.08, 10.307, 11.357], [8.242, 5.737, 7.659], [5.286, 4.387, 8.598], [9.295, 4.668, 12.112], [10.488, 8.053, 6.613], [6.395, 3.799, 7.589], [3.435, 3.567, 11.818], [2.153, 3.563, 5.879], [5.381, 3.788, 10.083], [1.23, 10.373, 10.288], [3.333, 4.621, 13.118], [8.825, 5.439, 6.173], [1.245, 7.13, 9.174], [3.838, 4.085, 7.936], [4.531, 1.35, 10.24], [4.772, 5.236, 13.394], [0.274, 1.742, 6.169], [8.434, 3.364, 12.42], [2.553, 3.924, 14.473], [6.728, 1.001, 6.666], [0.624, 3.317, 6.413], [10.145, 1.151, 16.909], [7.825, 6.972, 9.866], [9.319, 0.67, 10.807], [6.477, 1.127, 8.294], [5.596, 0.364, 9.43], [8.495, 8.776, 11.632], [6.712, 10.34, 10.479], [2.283, 0.047, 15.151], [6.797, 8.0, 7.683], [0.514, 4.059, 9.546], [1.538, 8.068, 6.095], [9.853, 0.628, 8.364], [2.889, 5.972, 6.424], [6.051, 10.086, 6.242], [1.62, 9.093, 11.227], [0.713, 2.446, 10.023], [4.785, 4.361, 5.519], [5.416, 10.483, 20.984], [1.371, 5.513, 9.4], [10.491, 5.716, 17.892], [0.067, 0.947, 9.827], [9.567, 6.902, 5.875], [9.851, 4.546, 10.539], [6.259, 1.105, 13.233], [7.726, 7.312, 11.455], [9.976, 4.324, 5.843], [4.895, 9.647, 8.564], [7.15, 6.618, 8.476], [6.222, 2.207, 5.682], [9.843, 8.057, 14.351], [0.993, 7.742, 10.647], [7.487, 4.775, 5.41], [0.604, 3.731, 7.968], [3.409, 4.463, 6.402], [5.507, 8.925, 7.245], [6.265, 3.812, 5.968], [4.711, 2.762, 11.137], [3.207, 8.879, 11.506], [0.049, 7.833, 8.265], [10.44, 4.726, 13.266], [2.859, 7.511, 6.864], [8.546, 6.127, 12.189], [9.984, 9.557, 6.264], [7.754, 0.651, 12.724], [9.77, 0.587, 6.757], [8.821, 3.597, 24.576], [1.828, 8.848, 24.583], [7.072, 10.262, 25.061], [3.572, 1.202, 26.59], [1.944, 4.538, 20.915], [10.309, 1.148, 20.606], [1.834, 3.226, 22.426], [5.323, 2.349, 26.164], [5.332, 10.349, 13.2], [6.848, 0.638, 18.528], [3.577, 8.893, 26.541], [8.44, 4.306, 19.223], [7.341, 8.13, 21.327], [1.824, 6.126, 24.773], [7.074, 6.453, 26.585], [5.011, 7.128, 21.913], [7.073, 5.012, 25.06], [1.824, 3.598, 24.579], [8.915, 2.721, 20.394], [5.326, 3.595, 24.577], [3.573, 10.261, 25.065], [4.022, 6.084, 19.261], [8.823, 8.846, 24.579], [6.807, 6.148, 21.339], [0.075, 6.452, 26.588], [5.322, 0.874, 24.776], [7.074, 1.203, 26.586], [1.602, 8.224, 15.429], [0.333, 5.937, 21.028], [3.865, 8.497, 14.407], [8.822, 2.35, 26.161], [3.575, 3.644, 26.535], [3.544, 4.605, 22.949], [1.826, 7.597, 26.165], [1.824, 0.876, 24.775], [0.073, 1.204, 26.588], [3.575, 6.451, 26.586], [3.883, 2.119, 22.098], [2.432, 5.992, 12.968], [8.582, 9.049, 18.632], [0.073, 10.263, 25.064], [3.574, 5.012, 25.059], [8.869, 9.093, 22.436], [2.076, 7.098, 21.498], [5.459, 3.317, 22.566], [3.607, 5.748, 21.144], [7.077, 4.934, 22.972], [2.37, 9.394, 17.654], [10.409, 1.017, 18.541], [5.324, 7.598, 26.161], [1.824, 2.349, 26.163], [0.073, 8.894, 26.539], [5.382, 9.046, 22.451], [3.504, 9.816, 22.87], [7.069, 9.926, 23.065], [8.823, 0.873, 24.773], [1.624, 8.99, 22.077], [5.322, 8.846, 24.576], [5.443, 6.886, 18.228], [5.386, 4.6, 21.052], [5.324, 6.124, 24.771], [0.078, 10.117, 22.936], [7.071, 8.895, 26.536], [8.781, 1.749, 16.398], [7.074, 3.646, 26.537], [8.281, 4.286, 15.079], [0.07, 3.645, 26.534], [0.073, 5.013, 25.061], [8.824, 7.598, 26.164], [8.824, 6.125, 24.774], [10.159, 7.594, 22.041], [8.799, 3.5, 22.413], [8.463, 10.495, 20.88], [7.171, 4.621, 16.384], [2.541, 1.678, 13.37], [0.816, 5.665, 16.555], [8.89, 5.417, 17.526], [3.423, 9.038, 16.215], [6.942, 5.848, 19.36], [2.369, 2.141, 15.085], [10.492, 4.614, 19.161], [4.766, 10.193, 16.465], [6.522, 6.3, 16.586], [1.16, 9.371, 12.806], [0.434, 9.673, 20.497], [0.868, 2.09, 16.197], [0.383, 9.449, 14.597], [7.155, 2.383, 22.468], [1.831, 1.564, 20.97], [5.716, 3.765, 15.926], [7.216, 3.419, 17.874], [3.676, 0.759, 20.677], [0.816, 6.158, 14.465], [3.818, 2.049, 16.037], [4.106, 7.5, 16.868], [0.442, 9.097, 18.434], [10.152, 0.556, 14.159], [7.277, 9.776, 19.528], [10.387, 10.052, 16.483], [5.932, 1.643, 16.689], [8.755, 5.256, 21.097], [4.401, 7.225, 12.775], [3.332, 10.208, 13.187], [0.196, 4.784, 22.801], [0.251, 6.995, 18.93], [8.766, 2.264, 14.142], [5.911, 8.594, 19.112], [10.447, 2.289, 22.4], [2.883, 9.654, 20.454], [4.039, 1.439, 19.152], [6.697, 1.617, 14.71]]}, "structure_after_r2SCAN": {"cell_angstrom": [10.5, 10.5, 32.0], "elements": "O O O O O O Si O Si Si Si O O O O O Si Si Si O O O O O O Si Si Si O O O Si O O O O Si O O O O Si O O O O Si Si O O Si Si O O Si O O O O O Si Si Si Si O O O Si O O O Si O O Hf O O Hf Hf Hf O O O Hf O O O O Hf O O O Hf O O Hf O O O O Hf O Hf O O Hf O O O O O O Hf Hf Hf O Hf Hf O O O Hf Hf O Hf O O O Hf O Hf O O O O O O O O Hf Hf O O Hf O W O O O W O W O O O O O O W O O O O W Yb O O Yb O W O Yb O Yb Yb O O Yb O O O O O", "tags": "010001100100101110101101100111011110100001101111011100001100000110101010222211121121122122122121222111221222211122111111122211121211212121222211111111111111111111111111111111111111111", "positions_angstrom": [[2.609, 7.785, 8.447], [5.576, 2.319, 12.374], [5.663, 5.964, 8.664], [4.306, 8.141, 6.499], [8.296, 1.01, 6.336], [6.311, 7.473, 11.999], [8.091, 10.34, 11.326], [8.242, 5.737, 7.659], [5.286, 4.387, 8.598], [9.274, 4.659, 12.039], [10.488, 8.053, 6.613], [6.395, 3.799, 7.589], [3.393, 3.588, 11.719], [2.153, 3.563, 5.879], [5.404, 3.767, 10.072], [1.232, 10.378, 10.229], [3.284, 4.654, 13.003], [8.825, 5.439, 6.173], [1.246, 7.115, 9.156], [3.838, 4.085, 7.936], [4.516, 1.335, 10.229], [4.723, 5.274, 13.275], [0.274, 1.742, 6.169], [8.321, 3.406, 12.285], [2.521, 3.962, 14.358], [6.728, 1.001, 6.666], [0.624, 3.317, 6.413], [10.15, 1.2, 16.792], [7.818, 6.962, 9.875], [9.328, 0.716, 10.8], [6.477, 1.127, 8.294], [5.595, 0.362, 9.419], [8.54, 8.815, 11.588], [6.714, 10.341, 10.467], [2.254, 0.062, 15.013], [6.797, 8.0, 7.683], [0.539, 4.06, 9.533], [1.538, 8.068, 6.095], [9.853, 0.628, 8.364], [2.889, 5.972, 6.424], [6.051, 10.086, 6.242], [1.622, 9.095, 11.148], [0.737, 2.455, 10.02], [4.785, 4.361, 5.519], [5.365, 10.402, 20.805], [1.406, 5.506, 9.394], [10.418, 5.664, 17.717], [0.071, 0.968, 9.806], [9.567, 6.902, 5.875], [9.852, 4.563, 10.489], [6.244, 1.106, 13.22], [7.793, 7.342, 11.453], [9.976, 4.324, 5.843], [4.895, 9.647, 8.564], [7.15, 6.618, 8.476], [6.222, 2.207, 5.682], [9.742, 8.154, 14.231], [0.984, 7.732, 10.626], [7.487, 4.775, 5.41], [0.604, 3.731, 7.968], [3.409, 4.463, 6.402], [5.507, 8.925, 7.245], [6.265, 3.812, 5.968], [4.686, 2.758, 11.106], [3.217, 8.909, 11.409], [0.049, 7.833, 8.265], [10.406, 4.574, 13.225], [2.859, 7.511, 6.864], [8.678, 6.189, 12.181], [9.984, 9.557, 6.264], [7.739, 0.686, 12.689], [9.77, 0.587, 6.757], [8.764, 3.456, 24.353], [1.772, 8.708, 24.36], [7.015, 10.121, 24.838], [3.515, 1.062, 26.367], [1.882, 4.443, 20.715], [10.251, 1.056, 20.433], [1.777, 3.132, 22.211], [5.266, 2.208, 25.941], [5.333, 10.336, 13.222], [6.811, 0.603, 18.365], [3.52, 8.753, 26.318], [8.364, 4.22, 19.02], [7.279, 8.03, 21.139], [1.768, 5.986, 24.55], [7.018, 6.312, 26.363], [4.946, 7.034, 21.698], [7.016, 4.871, 24.837], [1.767, 3.458, 24.356], [8.864, 2.651, 20.207], [5.27, 3.454, 24.354], [3.516, 10.12, 24.842], [3.956, 6.022, 19.08], [8.766, 8.705, 24.357], [6.737, 6.053, 21.115], [0.018, 6.312, 26.365], [5.265, 0.734, 24.553], [7.017, 1.063, 26.363], [1.511, 8.222, 15.333], [0.276, 5.845, 20.812], [3.781, 8.521, 14.272], [8.766, 2.209, 25.938], [3.518, 3.503, 26.312], [3.488, 4.499, 22.745], [1.769, 7.457, 25.943], [1.767, 0.735, 24.552], [0.016, 1.063, 26.365], [3.518, 6.31, 26.363], [3.839, 2.027, 21.913], [2.368, 6.012, 12.834], [8.542, 8.99, 18.432], [0.017, 10.122, 24.841], [3.517, 4.871, 24.837], [8.812, 8.985, 22.223], [2.009, 6.998, 21.278], [5.403, 3.234, 22.346], [3.544, 5.66, 20.932], [7.01, 4.836, 22.763], [2.309, 9.436, 17.523], [10.378, 0.981, 18.42], [5.268, 7.458, 25.939], [1.767, 2.208, 25.941], [0.016, 8.754, 26.316], [5.326, 8.939, 22.236], [3.454, 9.7, 22.666], [7.011, 9.801, 22.859], [8.767, 0.732, 24.55], [1.549, 8.877, 21.845], [5.265, 8.706, 24.354], [5.342, 6.852, 18.02], [5.319, 4.52, 20.849], [5.268, 5.983, 24.548], [0.015, 9.999, 22.733], [7.014, 8.754, 26.313], [8.828, 1.894, 16.297], [7.017, 3.505, 26.315], [8.159, 4.373, 14.868], [0.014, 3.505, 26.312], [0.016, 4.873, 24.838], [8.767, 7.458, 25.942], [8.768, 5.984, 24.551], [10.104, 7.502, 21.815], [8.738, 3.416, 22.185], [8.421, 10.41, 20.713], [7.084, 4.658, 16.216], [2.462, 1.706, 13.206], [0.734, 5.633, 16.374], [8.813, 5.362, 17.368], [3.359, 9.066, 16.067], [6.861, 5.777, 19.164], [2.321, 2.166, 14.931], [10.422, 4.555, 18.983], [4.721, 10.206, 16.35], [6.476, 6.362, 16.416], [1.162, 9.384, 12.718], [0.371, 9.59, 20.304], [0.911, 2.113, 16.167], [0.348, 9.503, 14.474], [7.092, 2.309, 22.244], [1.776, 1.46, 20.818], [5.594, 3.828, 15.798], [7.105, 3.397, 17.704], [3.612, 0.661, 20.49], [0.75, 6.158, 14.293], [3.812, 2.049, 15.83], [4.007, 7.488, 16.726], [0.382, 9.051, 18.226], [10.181, 0.655, 14.043], [7.229, 9.712, 19.342], [10.332, 10.1, 16.35], [5.843, 1.676, 16.582], [8.678, 5.166, 20.896], [4.402, 7.262, 12.643], [3.334, 10.274, 13.046], [0.132, 4.688, 22.598], [0.184, 6.938, 18.762], [8.765, 2.348, 14.02], [5.862, 8.528, 18.919], [10.387, 2.212, 22.198], [2.814, 9.55, 20.261], [3.987, 1.368, 18.966], [6.701, 1.659, 14.674]]}, "run_times": ["melt and quench of 2 cells with the learned potential PET-MAD, 64 runs (183 atoms): 2,363 to 5,221 s each on 4 vCPUs (AMD EPYC, Intel Xeon).", "r²SCAN relaxation in VASP, 128 runs (183 atoms): 1,918 to 6,652 s each on 16 vCPUs (AMD EPYC, Intel Xeon).", "HSE06 single point in VASP, 4 runs (183 atoms): 1,917 to 3,871 s each on 16 vCPUs (AMD EPYC)."]}